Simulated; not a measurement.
{"formula": "HfSi2O6", "space_group": "C2/c", "property": "surface energy and band edges", "of": {"face": "(1 1 -1)", "termination": "O, with Si at 0.35 Å beneath it as cut"}, "method": {"name": "r²SCAN on a slab, with HSE06 for the band edges that are marked so", "program": "dft", "known_error": "In our tests on ten faces, ionisation energies were on average 0.4 eV off in HSE06 and 0.8 in r²SCAN, and up to 1.1 and 1.7 too low (MgO), and seven faces' affinities 0.3 and 0.4 eV off on average, and up to 0.9 and 1.2; the surface energy is untested."}, "notes": ["The cut parts groups that share a corner in the crystal, and leaves the bridging O on only one of them. Such a face may bond again in a way that wasn't found, and lie much lower.", "The band edges are the crystal's own, and leave out the face's states in the gap.", "The cut breaks 4.0 Hf–O (2.22 Å) and 4.0 Si–O (1.61 Å) bonds per nm², for the two new faces together.", "The slab is bare and stoichiometric. A learned potential (PET-OMat) chose its cut and starting positions, from which r²SCAN relaxed it, with its middle held. A reconstruction may have been missed.", "The values leave out spin–orbit coupling.", "The remaining notes are on the crystal's structure and ground state.", "The gap in r²SCAN is typically 20 to 30% too narrow, by our tests."], "caution": "Some of these results are doubtful; see the notes after them.", "structure": {"cell": {"a": 9.849, "b": 9.137, "c": 5.371, "beta": 109.33}, "sites": [["Hf", "4e", 0, 0.115, 0.25], ["Si", "8f", 0.2007, 0.4198, 0.2427], ["O", "8f", 0.1218, 0.0649, 0.6413], ["O", "8f", 0.1443, 0.2534, 0.212], ["O", "8f", 0.1441, 0.4996, 0.9589]], "relaxed_in": "r²SCAN", "starting_structure": "a calculated one from the Alexandria database", "slab": {"atoms": 90, "thickness_A": 22.7, "surface_cell": {"a": 6.72, "b": 7.51, "gamma": 96.1}}}, "values": {"surface_energy_J_per_m2": 1.1, "ionisation_energy_eV": 8.72, "electron_affinity_eV": 2.5, "ionisation_energy_hse06_eV": 9.55, "electron_affinity_hse06_eV": 2.11, "gap_at_face_eV": 5.18, "filled_surface_states_above_valence_top_eV": 0.7, "empty_surface_states_below_conduction_bottom_eV": 0.34, "tensile_surface_stress_averaged_over_directions_N_per_m": -0.4, "outer_atoms_move_out_from_slab_middle_A": {"O": -0.18}}, "ground_state": {"method": "r²SCAN", "program": "dft", "energy_above_hull_meV_per_atom": 50, "magnetic_order": "none"}, "notes_on_the_results": {"notes": ["Those differ slightly, which adds to the error of any difference between the runs, and can by itself fail a check.", "Relaxing forms new Si–O bonds of 1.73 Å in place of severed ones.", "It moves Si atoms by up to 1.2 Å, so the values are of a face that has rearranged, and may no longer end as it was cut.", "The gap is wider than any in our tests, so the band edges may be off by more than in those."]}, "run_times": {"this_property": ["The learned potential PET-OMat, first guess at the structure, which DFT may not use (18 atoms): 10 s on 4 vCPUs (Intel Xeon).", "The learned potential PET-OMat, screening and relaxations of candidate slabs, 3 runs (at most 128 atoms): from 3.8 min (1 face) to 22 min (14 faces) on 16 vCPUs (AMD EPYC), summing to 30 min.", "r²SCAN relaxation in a fixed cell, 3 runs (cell with vacuum): from 25 s (36 atoms, 9 k-points, 5 steps) to 3.3 min (54 atoms, 6 k-points, 6 steps) on 4 vCPUs, summing to 4.4 min.", "r²SCAN relaxation in a fixed cell, 2 runs (9 k-points, cell with vacuum): 24 s (54 atoms, 6 steps) and 55 s (90 atoms, 7 steps) on 16 vCPUs.", "r²SCAN single point, 8 runs: from 8 s (18 atoms, 54 k-points) to 70 s (54 atoms, 12 k-points, cell with vacuum) on 4 vCPUs, summing to 3.4 min.", "r²SCAN single point (54 atoms, 12 k-points, cell with vacuum): 52 s on 16 vCPUs (Intel Xeon).", "r²SCAN single point (90 atoms, 9 k-points, cell with vacuum): 5 s on one H100 GPU.", "r²SCAN single point with band energies, 3 runs (cell with vacuum): from 40 s (54 atoms, 12 k-points, bands at 29 k-points) to 98 s (90 atoms, 9 k-points, bands at 20 k-points) on 16 vCPUs (AMD EPYC), summing to 3.4 min.", "HSE06 single point with band energies (18 atoms, 24 k-points, bands at 3 k-points): 21 s on 16 vCPUs (AMD EPYC).", "r²SCAN single point with band energies, 2 runs (18 atoms, bands at 1 k-point): 4 s (24 k-points) and 5 s (36 k-points) on 4 vCPUs (AMD EPYC).", "HSE06 single point, 2 runs (cell with vacuum): 3.8 min (36 atoms, 6 k-points) and 5.5 min (54 atoms, 4 k-points) on 16 vCPUs (AMD EPYC).", "r²SCAN relaxation in a fixed cell (90 atoms, 6 k-points, cell with vacuum, 5 steps): 35 s on 16 vCPUs (AMD EPYC).", "r²SCAN single point, 2 runs (cell with vacuum): 11 s (54 atoms, 6 k-points) and 33 s (90 atoms, 12 k-points) on 16 vCPUs (AMD EPYC).", "HSE06 single point (54 atoms, 6 k-points, cell with vacuum): 75 s on 16 vCPUs (AMD EPYC).", "Together these used 13 vCPU-hours and 5 s of an H100.", "These runs were for 3 cuts of its faces together."]}}